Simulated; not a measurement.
{"formula": "PbCuNiF6", "space_group": "C2/c", "property": "electric field gradients and quadrupole couplings", "method": {"name": "r²SCAN+U (U = 3 eV on Cu and 2.4 eV on Ni)", "program": "our DFT code", "known_error": "In our tests on 74 crystals, none a known magnet or with a U, 83 quadrupole couplings lay typically 10% from the measured ones, but small ones can be far off, and in four salts with nearly degenerate d orbitals Fe's Mössbauer splittings were mostly 1.6 to 3 times too large."}, "notes": ["The gradients are for atoms at rest. Vzz is the tensor's principal value of largest size. A coupling is the size of eQVzz/h, for the isotope's tabulated quadrupole moment Q (Stone, IAEA, INDC(NDS)-0833, 2021). A site's number counts its element's sites in the structure's order.", "Spin–orbit coupling is left out, which can move the gradients at and beside Pb. In our tests it moved some heavy elements' by next to nothing, and Bi's in Bi₂Se₃ by over half.", "The gradient at Ni is less sure than the known error says. In our repeats of gradients over 0.3 × 10²¹ V/m² that passed our other checks, our DFT code's and VASP's sizes differed by over a quarter at 17 of 48 sites of Ni and 12 of 44 of Ir, against 4% of all others.", "We haven't compared a gradient at Pb with measurement, so the known error doesn't cover it.", "The gradients are those of the magnetic state, whose order, uneven filling of the orbitals or slight distortion can give a site a gradient or an asymmetry that the structure's symmetry forbids. Where it makes a site's atoms differ, the largest is given. An NQR line leaves out the hyperfine field of that order, which would split it.", "The remaining notes are on the crystal's structure and ground state.", "In our tests on five chlorides and bromides, the gap in r²SCAN with a U was up to 1.5 eV too narrow. We have tested no fluoride, whose gap may be several eV too narrow.", "r²SCAN+U can choose the wrong magnetic order, or give one to a crystal that really has none.", "Where Cu is beyond divalent, the gap and the moments can be false: r²SCAN with a U gave both to LaCuO₃, whose films are paramagnetic metals (Wang et al., arXiv:2504.07369, 2025).", "With a U, an order of the d orbitals can distort a crystal far more than it really does."], "caution": "Some of these results are doubtful; see the notes after them.", "values": {"sites": {"Pb": {"Vzz_1e21_V_per_m2": 9.28, "asymmetry": 0.99}, "Cu": {"Vzz_1e21_V_per_m2": 29.9, "asymmetry": 0.02, "Vzz_axis": "towards a neighbouring F", "isotope": "63Cu", "quadrupole_coupling_size_MHz": 159, "highest_NQR_line_MHz": 79.5}, "Ni": {"Vzz_1e21_V_per_m2": -1.42, "asymmetry": 0.21, "isotope": "61Ni", "quadrupole_coupling_size_MHz": 5.58, "highest_NQR_line_MHz": 2.81}, "F1": {"Vzz_1e21_V_per_m2": -6.51, "asymmetry": 0.34}, "F2": {"Vzz_1e21_V_per_m2": -6.35, "asymmetry": 0.26}, "F3": {"Vzz_1e21_V_per_m2": -8.05, "asymmetry": 0.61}}}, "structure": {"cell": {"a": 5.211, "b": 9.317, "c": 10.554, "beta": 91.06}, "sites": [["Pb", "4a", 0, 0, 0], ["Cu", "4e", 0, 0.3331, 0.25], ["Ni", "4e", 0, 0.6666, 0.25], ["F", "8f", 0.1376, 0.4928, 0.6452], ["F", "8f", 0.1886, 0.1847, 0.1389], ["F", "8f", 0.1922, 0.1802, 0.6504]], "relaxed_in": "r²SCAN+U (U = 3 eV on Cu and 2.4 eV on Ni)", "starting_structure": "a calculated one from the Alexandria database"}, "ground_state": {"method": "r²SCAN+U", "program": "our DFT code", "energy_above_hull_meV_per_atom": 29, "magnetic_order": "antiferromagnetic"}, "notes_on_the_results": {"notes": ["By Löwdin's projections, Cu's d orbitals hold 9.14 electrons, and dxy + dx²−y² − (dxz + dyz)/2 − dz² is +0.81, with z along the axis of Vzz. These counts move charge from anions to cations, so they compare only between sites with like neighbours, and to about 0.03 electron. A positive imbalance makes Vzz more positive, but uneven p orbitals, which aren't counted, often outweigh it.", "Where the asymmetry is near 1, Vzz's sign and axis say little.", "The remaining notes are on the crystal's structure and ground state.", "The crystal's relaxation began in space group P-31c with 18 atoms in the primitive cell, and didn't keep that symmetry.", "The electrons with a U may settle in several states, and this is the lowest that a search found in this cell."]}, "run_times": {"this_property": ["Our DFT code, r²SCAN+U single point with electric field gradients (36 atoms, 72 k-points, spin-polarised): 70 s on 16 vCPUs (Intel Xeon).", "Our DFT code, r²SCAN+U single point (36 atoms, 72 k-points, spin-polarised): 2.5 min on 16 vCPUs (Intel Xeon).", "Together these used 58 vCPU-minutes."]}}